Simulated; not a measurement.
{"formula": "Cs4VCl6", "space_group": "P4/mnc", "property": "Bader charges", "method": {"name": "r²SCAN+U+rVV10 (U = 1 eV on V), with Bader's analysis of the density", "program": "our DFT code", "known_error": "In our tests on over 100 crystals, our DFT code's and VASP's mean charges of an element differed by 0.01 e in the median, and by about 0.3 e at most, in perchlorates, where our DFT code's match a calculation with all the electrons."}, "notes": ["A Bader charge is not an oxidation state: in a salt it's usually smaller, and in an alloy it also counts how the atoms share the space.", "Our own script averages the atoms' charges, and gives any maximum of the density on a bond between two like atoms of a non-metal or metalloid to those atoms.", "The remaining notes are on the crystal's structure and ground state.", "In our tests on five chlorides and bromides, the gap in r²SCAN with a U was up to 1.5 eV too narrow.", "r²SCAN+U+rVV10 can choose the wrong magnetic order, or give one to a crystal that really has none."], "caution": "The crystal's structure or ground state is in some doubt; see the notes after the results.", "structure": {"cell": {"a": 8.968, "c": 9.644}, "sites": [["Cs", "8g", 0.1567, 0.6567, 0.25], ["V", "2a", 0, 0, 0], ["Cl", "4e", 0, 0, 0.2601], ["Cl", "8h", 0.1006, 0.2704, 0]], "relaxed_in": "r²SCAN+U+rVV10 (U = 1 eV on V)", "starting_structure": "a calculated one from the Alexandria database"}, "values": {"mean_charges_e": {"Cs": 0.86, "V": 1.44, "Cl": -0.81}, "mean_basin_volumes_Å3": {"Cs": 37.9, "V": 11.9, "Cl": 34.1}}, "ground_state": {"method": "r²SCAN+U+rVV10", "program": "our DFT code", "energy_above_hull_meV_per_atom": 64, "magnetic_order": "ferromagnetic", "kind_of_order_is_decided_in_this_method": false}, "notes_on_the_results": {"notes": ["The basins leave out 5% of the cell, where the density is under 0.001 electrons per bohr³.", "The remaining notes are on the crystal's structure and ground state.", "The magnetic order is undecided, since the lowest states are too close to rank with confidence. The spins lie 8.0 Å or more apart and hardly couple, so they would be paramagnetic at all but the lowest temperatures.", "The gap depends on the order: in r²SCAN+U+rVV10 and on the same k-points, another state, with opposed spins and no net moment, has a gap that is 0.08 eV wider."]}, "run_times": {"this_property": ["Our DFT code, r²SCAN+U+rVV10 single point with Bader charges (22 atoms, 54 k-points, spin-polarised): 99 s on 16 vCPUs (Intel Xeon)."]}}